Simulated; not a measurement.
{"formula": "Rb4LiCe3Se8", "space_group": "R-3m", "property": "plasma frequency and Fermi velocity", "method": {"name": "r²SCAN+rVV10", "program": "The DFT code and BoltzTraP2 26.3.1", "known_error": "In our tests on 28 metals, its plasma frequencies missed the measured ones by 13% in the median and were mostly too high, most of all in the magnets Fe and FeSn, at 1.7 and 2.6 times the measured."}, "notes": ["BoltzTraP2 interpolated the bands from 146 irreducible k-points. The sums over the Fermi surface are at 300 K, without spin–orbit coupling. The plasma frequency is Drude's, unscreened. All electrons are taken to have one mean free path λ, which isn't calculated. Correlations that make electrons heavier are left out.", "These are the figures of the magnetic order that is given, and can change much with that order.", "Where Ce's 4f states lie at the Fermi level, their correlation can make the real velocity and plasma frequency far lower.", "The remaining notes are on the crystal's structure and ground state.", "r²SCAN leaves the 4f electron of trivalent Ce at the Fermi level, which can make an insulator a metal. A partly filled 4f shell has several states in r²SCAN, and a calculation can end in one that is up to 0.1 eV per atom above the lowest.", "r²SCAN+rVV10 can give a metal moments that are too large, or that the real one lacks, and can choose the wrong order."], "caution": "Some of these results are doubtful; see the notes after them.", "values": {"plasma_frequency_eV": 0.1, "rms_fermi_velocity_1e5_m_per_s": 0.09, "resistivity_times_mean_free_path_1e-16_ohm_m2": 540, "lowest_plasma_frequency_eV": 0.02, "highest_plasma_frequency_eV": 0.12, "resistivity_times_mean_free_path_along_best_axis_1e-16_ohm_m2": 367, "resistivity_times_mean_free_path_along_worst_axis_1e-16_ohm_m2": null, "spin_polarisation_of_current_percent": 100}, "structure": {"cell": {"a": 8.573, "c": 23.482}, "sites": [["Rb", "3a", 0, 0, 0], ["Rb", "9e", 0.5, 0, 0], ["Li", "3b", 0, 0, 0.5], ["Ce", "9d", 0.5, 0, 0.5], ["Se", "6c", 0, 0, 0.2341], ["Se", "18h", 0.1628, 0.8372, 0.1018]], "relaxed_in": "r²SCAN+rVV10", "starting_structure": "a calculated one from the Alexandria database"}, "ground_state": {"method": "r²SCAN+rVV10", "program": "dft", "energy_above_hull_meV_per_atom": 38, "magnetic_order": "ferromagnetic", "kind_of_order_is_decided_in_this_method": false}, "notes_on_the_results": {"notes": ["The plasma frequency is 0.12 eV in the ab plane and 0.02 along c, with a root mean square of 0.10.", "The resistivity times λ is 367 × 10⁻¹⁶ Ω m² in the ab plane and 10000 along c, with a harmonic mean of 540. A product of over 999 isn't given as a value, since it is only rough, and the k-mesh's noise can make it far too low.", "The mean plasma frequency is 0.10 eV for the majority spin and 0.00 eV for the minority spin, which add in squares. In these sums the two spins have 1.40 and 0.00 states per eV and atom. With one relaxation time, the current's spin polarisation is 100%, in favour of the majority spin.", "A plasma frequency under 0.2 eV may be mostly the k-mesh's noise.", "The remaining notes are on the crystal's structure and ground state.", "The magnetic order is undecided, since the lowest states are too close to rank with confidence.", "The ground state's Fermi level lies less than 0.1 eV above a gap of about 0.6 eV, with 1 electron between them for every 16 atoms, and less than 0.1 eV below a gap of about 0.4 eV, with 2 holes between them for every 16 atoms."]}, "run_times": {"this_property": ["r²SCAN+rVV10 single point with band energies, 5 runs (16 atoms, 8×8×8 k-mesh, spin-polarised): from 79 s (bands at 28 k-points) to 4.4 min (bands at 320 k-points) on 16 vCPUs (Intel Xeon), summing to 12 min.", "BoltzTraP2, band interpolation and Boltzmann transport, 3 runs (16 atoms, 6 bands): from 2 s (28 irreducible k-points) to 3 s (146 irreducible k-points) on 4 vCPUs (AMD EPYC), summing to 7 s.", "Together these used 3.2 vCPU-hours."]}}